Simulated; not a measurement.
{"formula": "LaPdPb", "space_group": "P-62m", "property": "relaxed structure and formation energy", "method": {"name": "r²SCAN", "program": "dft", "known_error": "On alloys and other crystals with few anions or none in our tests, it missed measured formation enthalpies by 0.05 eV per atom and volumes by 1.5% on average. Its competing phases and elements may have used one too. Put on one zero, their energies agreed within 0.13 meV per atom in nine of ten, but about one magnetic run in fifty ended in another state."}, "notes": ["A learned potential took the relaxation's first steps, and DFT finished it. No distortion of lower symmetry was looked for, except any that an order of spins or orbitals brings, so the crystal may be unstable against one.", "The values with spin–orbit coupling rest on a further run, with no atom moved. All the others leave it out.", "The hull is built from a list of measured and predicted phases of these elements, in the same method. Most of those were relaxed by a learned potential and then loosely by DFT, which in a few left the potential's cell as it was.", "In our tests the cohesive energies of 22 transition metals missed by 0.4 eV per atom on average, and a compound carries its elements' errors in proportion.", "Without spin–orbit coupling, which lowers free atoms of Tl, Pb, Bi and Po, the cohesive energy is too high.", "The states at the Fermi level are averaged over about 0.1 eV.", "A label such as Pd1 counts that element's sites, in the structure's order.", "The formation energy is relative to double hcp La, fcc Pd (ferromagnetic in r²SCAN, unlike the real metal; the moments lower it by about 10 meV per atom) and fcc Pb.", "Our list of phases has no other structure of this formula, so none was compared."], "structure": {"cell": {"a": 7.853, "c": 4.218}, "sites": [["La", "3f", 0.4111, 0, 0], ["Pd", "1a", 0, 0, 0], ["Pd", "2d", "1/3", "2/3", 0.5], ["Pb", "3g", 0.7465, 0, 0.5]], "relaxed_in": "r²SCAN", "before_relaxation": {"source": "a calculated one from the Materials Project", "space_group": "P-62m", "cell": {"a": 7.856, "c": 4.219}, "sites": [["La", "3f", 0.4115, 0, 0], ["Pd", "1a", 0, 0, 0], ["Pd", "2d", "1/3", "2/3", 0.5], ["Pb", "3g", 0.7467, 0, 0.5]]}}, "values": {"formation_energy_eV_per_atom": -0.859, "energy_above_hull_meV_per_atom": 0, "cohesive_energy_eV_per_atom": 4.48, "band_gap_eV": 0.0, "states_at_fermi_level_per_eV_per_atom": 0.31, "unenhanced_sommerfeld_coefficient_mJ_per_K2_per_mol_of_atoms": 0.73, "density_g_per_cm3": 10.01, "volume_Å3_per_atom": 25.04, "magnetic_order": "none", "formation_energy_with_spin_orbit_eV_per_atom": -0.864, "band_gap_with_spin_orbit_eV": 0.0, "states_at_fermi_level_with_spin_orbit_per_eV_per_atom": 0.32, "dimensions_of_bonding": 3, "is_polar": false, "nearest_neighbours_Å": {"Pd–Pb": 2.9, "La–Pd": 3.17}, "neighbours": {"La": "5 Pd (4 at 3.17 and 1 at 3.23 Å) and 6 Pb (2 at 3.37 and 4 at 3.52 Å)", "Pd1": "6 Pb at 2.90 Å and 3 La at 3.23 Å", "Pd2": "3 Pb at 2.98 Å and 6 La at 3.17 Å", "Pb": "4 Pd (2 at 2.90 and 2 at 2.98 Å), 6 La (2 at 3.37 and 4 at 3.52 Å) and 2 Pb at 3.45 Å"}, "lowest_mixture_of_other_formulas": [{"formula": "La2Pd2Pb", "space_group": "P4/mbm", "share_of_atoms": 0.5, "formation_energy_eV_per_atom": -0.907, "structure_is_from": "the Materials Project"}, {"formula": "LaPd2Pb", "space_group": "Pmma", "share_of_atoms": 0.267, "formation_energy_eV_per_atom": -0.767, "structure_is_by_analogy": true}, {"formula": "La2Pb5", "space_group": "Cmmm", "share_of_atoms": 0.233, "formation_energy_eV_per_atom": -0.608, "structure_is_by_analogy": true}], "energy_above_that_mixture_meV_per_atom": -59}, "notes_on_the_results": {"notes": ["The relaxed crystal is itself among the listed phases, one from the Materials Project, and the Materials Project or the COD lists a sample in its space group.", "No lower state came from starting with parallel spins."]}, "run_times": {"relaxation_and_ground_state": ["r²SCAN single point, 5 runs (9 atoms): from 17 s (225 k-points, light settings) to 39 s (588 k-points) on 4 vCPUs (AMD EPYC), summing to 2.3 min.", "r²SCAN relaxation (9 atoms, 225 k-points, 4 steps): 32 s on 4 vCPUs (AMD EPYC).", "r²SCAN single point with band energies (9 atoms, 250 k-points, bands at 120 k-points): 18 s on 16 vCPUs (AMD EPYC).", "r²SCAN single point with density of states (9 atoms, 112 k-points, 896-point k-mesh for the density of states): 28 s on 4 vCPUs (AMD EPYC).", "r²SCAN+SOC single point with density of states (9 atoms, 112 k-points, 896-point k-mesh for the density of states): 39 s on 16 vCPUs (AMD EPYC).", "Together these used 29 vCPU-minutes."]}}